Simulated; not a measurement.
{"formula": "CuGaS2", "space_group": "I-42d", "property": "band gap under pressure", "method": {"name": "r²SCAN, from cells of slightly less and more volume with the shape and atoms relaxed, at 0 K", "program": "dft", "known_error": "In our tests of r²SCAN on nine mostly stiff crystals without moments, the gap's dE/d ln V was on average 1.0 eV from the measured one and its dE/dP 7 meV per GPa, though a soft crystal's error per GPa can be many times that."}, "notes": ["The remaining notes are on the crystal's structure and ground state.", "r²SCAN puts Cu's and Ag's filled d levels too high, so such a compound's gap is typically 0.6 to 1.1 eV too narrow, and can close."], "values": {"gap_slope_with_pressure_meV_per_GPa": 63.3, "gap_slope_with_log_volume_eV": -5.44, "least_direct_gap_slope_with_log_volume_eV": -5.44, "hydrostatic_bulk_modulus_GPa": 85.9}, "measured": ["The measured bulk modulus is 96 GPa (quoted by Romero et al., arXiv:1102.0819, 2011).", "Crystals usually soften as they warm, so a modulus that is measured at room temperature tends to lie below the true one at 0 K.", "Measured: bulk modulus 96 GPa (chalcopyrite).", "Measured: bulk modulus 94 GPa (chalcopyrite).", "Measured: bulk modulus 96 GPa (gallite, isothermal, static compression).", "Measured: pressure slope of the gap 34 meV/GPa (300 K, A transition)."], "structure": {"cell": {"a": 5.319, "c": 10.513}, "sites": [["Cu", "4a", 0, 0, 0], ["Ga", "4b", 0, 0, 0.5], ["S", "8d", 0.2501, 0.25, 0.125]], "relaxed_in": "r²SCAN", "starting_structure": "a measured one from the Crystallography Open Database"}, "ground_state": {"method": "r²SCAN", "program": "dft", "energy_above_hull_meV_per_atom": 0, "band_gap_eV": 1.25, "magnetic_order": "none"}, "notes_on_the_results": {"notes": ["With 2% less and more volume (steps of 0.02 in ln V), and the shape and atoms relaxed, the pressure changes by +1.80 and −1.64 GPa, which is a bulk modulus of 85.9 GPa. Each 1% of volume changes a by 0.35% and c by 0.31%.", "The r²SCAN gap changes by +110 meV when squeezed and by −108 meV when stretched, so dE/d ln V is −5.44 eV and dE/dP is 63.3 meV per GPa.", "The gap stays direct, so the least direct gap has nearly the same slope."]}, "run_times": {"this_property": ["r²SCAN relaxation in a fixed cell, 5 runs (8 atoms, 245 k-points): from 17 s (2 steps) to 46 s (1 step) on 4 vCPUs, summing to 2.6 min.", "r²SCAN single point with band energies, 3 runs (8 atoms, 75 k-points, bands at 40 k-points): 9 s each on 4 vCPUs (AMD EPYC), summing to 27 s.", "Together these used 12 vCPU-minutes."]}}